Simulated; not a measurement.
{"formula": "Ba2SrAg3Bi4", "space_group": "P-4m2", "property": "electric field gradients and quadrupole couplings", "method": {"name": "r²SCAN+rVV10", "program": "dft", "known_error": "In our tests on 74 crystals, 83 quadrupole couplings of various elements lay typically 10% from the measured ones, and within 25% four times in five, though small ones can be far off."}, "notes": ["The gradients are for atoms at rest. Vzz is the tensor's principal value of largest size. A coupling is the size of eQVzz/h, for the isotope's tabulated quadrupole moment Q (Stone, IAEA, INDC(NDS)-0833, 2021, and for Bi arXiv:2503.19488). A site's number counts its element's sites in the structure's order. The gradients are calculated with harder PAW data than usual, which can change the gradients at elements other than Bi by about a tenth.", "Spin–orbit coupling is left out, which can move the gradients at and beside Bi. In our tests it moved some heavy elements' by next to nothing, and Bi's in Bi₂Se₃ by over half."], "caution": "Some of these results are doubtful; see the notes after them.", "values": {"sites": {"Ba": {"Vzz_1e21_V_per_m2": 3.51, "asymmetry": 0.51, "isotope": "137Ba", "quadrupole_coupling_size_MHz": 20.0, "highest_NQR_line_MHz": 10.4}, "Sr": {"Vzz_1e21_V_per_m2": -1.92, "asymmetry": 0.0, "isotope": "87Sr", "quadrupole_coupling_size_MHz": 14.2, "highest_NQR_line_MHz": 2.36}, "Ag1": {"Vzz_1e21_V_per_m2": -2.64, "asymmetry": 0.0}, "Ag2": {"Vzz_1e21_V_per_m2": -3.28, "asymmetry": 0.19}, "Bi1": {"Vzz_1e21_V_per_m2": -65.9, "asymmetry": 0.0, "Vzz_axis": "along c", "isotope": "209Bi", "quadrupole_coupling_size_MHz": 673, "highest_NQR_line_MHz": 112}, "Bi2": {"Vzz_1e21_V_per_m2": -67.8, "asymmetry": 0.0, "Vzz_axis": "along c", "isotope": "209Bi", "quadrupole_coupling_size_MHz": 692, "highest_NQR_line_MHz": 115}, "Bi3": {"Vzz_1e21_V_per_m2": -53.3, "asymmetry": 0.21, "Vzz_axis": "at right angles to c", "isotope": "209Bi", "quadrupole_coupling_size_MHz": 544, "highest_NQR_line_MHz": 90.3}}}, "structure": {"cell": {"a": 4.99, "c": 12.725}, "sites": [["Ba", "2g", 0, 0.5, 0.2721], ["Sr", "1a", 0, 0, 0], ["Ag", "1b", 0.5, 0.5, 0], ["Ag", "2g", 0, 0.5, 0.6231], ["Bi", "1c", 0.5, 0.5, 0.5], ["Bi", "1d", 0, 0, 0.5], ["Bi", "2g", 0, 0.5, 0.8441]], "relaxed_in": "r²SCAN+rVV10", "starting_structure": "a calculated one from the Alexandria database"}, "ground_state": {"method": "r²SCAN+rVV10", "program": "dft", "energy_above_hull_meV_per_atom": 74, "magnetic_order": "none"}, "notes_on_the_results": {"notes": ["By Löwdin's projections, Bi1's p orbital along the axis of Vzz holds 1.40 electrons, and the two across it 1.08 each on average; Bi2's p orbital along the axis of Vzz holds 1.40 electrons, and the two across it 1.08 each on average; Bi3's p orbital along the axis of Vzz holds 1.42 electrons, and the two across it 1.27 each on average. These counts move charge from anions to cations, so they compare only between sites with like neighbours, and to about 0.03 electron. In our tests such counts followed large changes of a gradient, but not always those of about 10%.", "At Ba, Sr, Ag1 and Ag2, a coarser mesh of k-points may change the gradient by up to a quarter, or by 0.04 × 10²¹ V/m² where it is small."]}, "run_times": {"this_property": ["r²SCAN+rVV10 single point with electric field gradients, 2 runs (10 atoms, 800 eV cutoff): 56 s (588 k-points) and 1.9 min (1,296 k-points) on 16 vCPUs (AMD EPYC).", "r²SCAN+rVV10 single point (10 atoms, 294 k-points): 63 s on 4 vCPUs (AMD EPYC).", "Together these used 50 vCPU-minutes."]}}